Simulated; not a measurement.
{"formula": "TaNiPd2", "space_group": "Pmmn", "property": "electric field gradients and quadrupole couplings", "method": {"name": "r²SCAN", "program": "our DFT code", "known_error": "In our tests on 74 crystals, 83 quadrupole couplings of various elements lay typically 10% from the measured ones, and within 25% four times in five, though small ones can be far off."}, "notes": ["The gradients are for atoms at rest. Vzz is the tensor's principal value of largest size. A coupling is the size of eQVzz/h, for the isotope's tabulated quadrupole moment Q (Stone, IAEA, INDC(NDS)-0833, 2021).", "Spin–orbit coupling is left out, which can move the gradients at and beside Ta. In our tests it moved some heavy elements' by next to nothing, and Bi's in Bi₂Se₃ by over half.", "The gradient at Pd is what is left of large parts that cancel. In our repeats of gradients over 0.3 × 10²¹ V/m² that passed our other checks, our DFT code's and VASP's sizes differed by over a quarter at 3 of 36 sites of Pd and 12 of 55 of Pt.", "The gradient at Ni is less sure than the known error says. In our repeats of gradients over 0.3 × 10²¹ V/m² that passed our other checks, our DFT code's and VASP's sizes differed by over a quarter at 17 of 48 sites of Ni and 12 of 44 of Ir, against 4% of all others."], "caution": "Some of these results are doubtful; see the notes after them.", "structure": {"origin_choice": 2, "cell": {"a": 4.427, "b": 5.354, "c": 4.8}, "sites": [["Ta", "2a", 0.25, 0.25, 0.1441], ["Ni", "2b", 0.25, 0.75, 0.1576], ["Pd", "4e", 0.25, 0.5, 0.666]], "relaxed_in": "r²SCAN", "starting_structure": "a calculated one from the Alexandria database"}, "values": {"sites": {"Ta": {"Vzz_1e21_V_per_m2": 12.3, "asymmetry": 0.26, "isotope": "181Ta", "quadrupole_coupling_size_MHz": 942, "highest_NQR_line_MHz": 200}, "Ni": {"Vzz_1e21_V_per_m2": 5.8, "asymmetry": 0.5, "Vzz_axis": "along b (towards a neighbouring Ta)", "isotope": "61Ni", "quadrupole_coupling_size_MHz": 22.7, "highest_NQR_line_MHz": 11.8}, "Pd": {"Vzz_1e21_V_per_m2": -1.92, "asymmetry": 0.48, "isotope": "105Pd", "quadrupole_coupling_size_MHz": 30.7, "highest_NQR_line_MHz": 8.85}}}, "ground_state": {"method": "r²SCAN", "program": "our DFT code", "energy_above_hull_meV_per_atom": 44, "magnetic_order": "none"}, "notes_on_the_results": {"notes": ["By Löwdin's projections, Ni's d orbitals hold 8.86 electrons, and dxy + dx²−y² − (dxz + dyz)/2 − dz² is +0.08, with z along the axis of Vzz. These counts move charge from anions to cations, so they compare only between sites with like neighbours, and to about 0.03 electron. A positive imbalance makes Vzz more positive, but uneven p orbitals, which aren't counted, often outweigh it.", "At Ta and Pd, a coarser mesh of k-points may change the gradient by up to a quarter, or by 0.04 × 10²¹ V/m² where it is small."]}, "run_times": {"this_property": ["Our DFT code, r²SCAN single point with electric field gradients, 2 runs (8 atoms): 12 s (1,620 k-points) and 22 s (3,432 k-points) on 16 vCPUs (AMD EPYC).", "Our DFT code, r²SCAN single point (8 atoms, 784 k-points): 60 s on 4 vCPUs (Intel Xeon).", "Together these used 13 vCPU-minutes."]}}